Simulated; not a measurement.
{"formula": "CaNiZnSi2", "space_group": "I-4m2", "property": "electric field gradients and quadrupole couplings", "method": {"name": "r²SCAN", "program": "our DFT code", "known_error": "In our tests on 74 crystals, 83 quadrupole couplings of various elements lay typically 10% from the measured ones, and within 25% four times in five, though small ones can be far off."}, "notes": ["The gradients are for atoms at rest. Vzz is the tensor's principal value of largest size. A coupling is the size of eQVzz/h, for the isotope's tabulated quadrupole moment Q (Stone, IAEA, INDC(NDS)-0833, 2021).", "The gradient at Ni is less sure than the known error says. In our repeats of gradients over 0.3 × 10²¹ V/m² that passed our other checks, our DFT code's and VASP's sizes differed by over a quarter at 17 of 48 sites of Ni and 12 of 44 of Ir, against 4% of all others."], "caution": "Some of these results are doubtful; see the notes after them.", "structure": {"cell": {"a": 4.008, "c": 10.046}, "sites": [["Ca", "2a", 0, 0, 0], ["Ni", "2c", 0, 0.5, 0.25], ["Zn", "2d", 0, 0.5, 0.75], ["Si", "4e", 0, 0, 0.3814]], "relaxed_in": "r²SCAN", "starting_structure": "a calculated one from the Open Quantum Materials Database"}, "values": {"sites": {"Ca": {"Vzz_1e21_V_per_m2": 0.41, "asymmetry": 0.0, "isotope": "43Ca", "quadrupole_coupling_size_MHz": 0.408, "highest_NQR_line_MHz": 0.088}, "Ni": {"Vzz_1e21_V_per_m2": 0.46, "asymmetry": 0.0, "isotope": "61Ni", "quadrupole_coupling_size_MHz": 1.78, "highest_NQR_line_MHz": 0.892}, "Zn": {"Vzz_1e21_V_per_m2": -0.91, "asymmetry": 0.0, "Vzz_axis": "along c", "isotope": "67Zn", "quadrupole_coupling_size_MHz": 2.67, "highest_NQR_line_MHz": 0.802}, "Si": {"Vzz_1e21_V_per_m2": 0.85, "asymmetry": 0.98}}}, "ground_state": {"method": "r²SCAN", "program": "our DFT code", "energy_above_hull_meV_per_atom": 31, "magnetic_order": "none"}, "notes_on_the_results": {"notes": ["At Ca, Ni and Si, a coarser mesh of k-points may change the gradient by up to a quarter, or by 0.04 × 10²¹ V/m² where it is small.", "Where the asymmetry is near 1, Vzz's sign and axis say little."]}, "run_times": {"this_property": ["Our DFT code, r²SCAN single point with electric field gradients, 2 runs (5 atoms): 21 s (2,304 k-points) and 37 s (4,800 k-points) on 4 vCPUs (AMD EPYC)."]}}